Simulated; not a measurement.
{"formula": "CsCaCl3", "space_group": "Pm-3m", "property": "the gap and the moments in a hybrid functional", "method": {"name": "a hybrid functional, starting from the crystal as relaxed in r²SCAN+rVV10", "program": "dft", "settings": {"hybrid": "PBE0"}, "run_in": "PBE0", "as_run": ["The DFT code calculated the crystal as relaxed in r²SCAN+rVV10, with no atom moved, in PBE0, which has 25% exact exchange at every range, with the rest of exchange and correlation from PBE."], "in_general": "Bands and any moments are made self-consistent in the hybrid from the ground state's magnetic order, with atoms held and without spin–orbit coupling. The less a crystal screens, the more exact exchange it needs. In our tests against 125 nonmagnetic solids' measured gaps, HSE06 was mostly nearer where PBE0 gave under 5 eV, which averaged 0.5 too wide. PBE0 was nearer above. Beyond 6.5 eV both fell short. The DFT code gives the levels and the moments, and our own scripts find the band edges among them."}, "notes": ["The DFT code calculated the crystal as relaxed in r²SCAN+rVV10, with no atom moved, in PBE0, which has 25% exact exchange at every range, with the rest of exchange and correlation from PBE."], "structure": {"cell": {"a": 5.367}, "sites": [["Cs", "1a", 0, 0, 0], ["Ca", "1b", 0.5, 0.5, 0.5], ["Cl", "3c", 0, 0.5, 0.5]], "relaxed_in": "r²SCAN+rVV10", "starting_structure": "the ideal cubic perovskite, at the Materials Project's calculated volume"}, "values": {"band_gap_by_PBE0_in_eV": 7.58}, "notes_on_the_results": {"notes": ["Band gap (PBE0): 7.58 eV, indirect, from R to Γ. The least direct gap is 7.79 eV, at Γ. r²SCAN+rVV10's own gap is 6.11 eV, and its least direct gap is 6.32 eV."]}, "run_times": {"this_calculation": ["PBE0 single point (5 atoms, 32 k-points): 9 s on 16 vCPUs (Intel Xeon)."]}}